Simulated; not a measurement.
{"property": "binding energies and charge levels of a defect pair", "host": "wurtzite BeO", "formula": "BeO", "space_group": "P6_3mc", "defect": "B on a site of Be next to a vacancy of O", "symbol": "B_Be–v_O", "method": "The defects' values and the gaps are calculated by DFT, and not measured. The main ones are the hybrid HSE06's, with PBE0's and r²SCAN's beside them where those were obtained. The program is the DFT code, a plane-wave PAW code, at 420 eV, with one mean-value k-point in each supercell. In every functional the cell is held at r²SCAN's lattice, and the host's sites and the distances between them are r²SCAN's. At each charge r²SCAN relaxed many starts in the small cell (sites, bonds made or broken, spins and random moves), and the best of those in the main cell. HSE06 then relaxed the best few at the charges that might be stable, with further starts where a carrier might settle on one atom. PBE0, whose gap is wider, relaxed HSE06's lowest states again. Charged cells have Kumagai and Oba's correction (Phys. Rev. B 89, 195205), by our own code, with the static permittivity. Band edges are the perfect crystal's in the same functional, a hybrid's from a coarse mesh plus r²SCAN's change to a fine one, and they aren't shifted to the measured gap. As a check of the size, r²SCAN's lowest structures were relaxed again in the large cell. There is no spin–orbit coupling, dispersion term or vibrational energy. Each run's spin is collinear and fixed. Open shells with no net spin were tried only on dangling bonds in a covalent crystal, or where some moments had turned over by themselves. Holes on separate anions were mostly tried only with parallel spins, so their net spin is undecided.", "known_error": "Against 60 measured levels of pairs, most of them in Si and none a deep one in an oxide, this method's HSE06 missed by 0.09 eV on average and by at most 0.42, so close levels or spins may be in the wrong order, and 14 of the 60 came out metastable or at or beyond a band's edge. Against 18 measured binding energies HSE06 missed by 0.21 eV on average and by at most 0.74, nearly always binding too strongly. Other functionals' values weren't checked against measurements. Levels in wide-gap oxides and nitrides are probably less sure, since they move with the share of exact exchange. The large cell moved about 95% of r²SCAN's levels and bindings by 0.09 eV or less, though it tends to move a layered host's further. Searching 61 defects again, with three times the random moves, found a lower state in HSE06 for 5 of them, by 0.2 to 0.5 eV, and at 7 of 183 stable charges.", "definitions": "The two parts are nearest neighbours of their kinds of site, and an interstitial lies beside its partner or on an atom beside it. A binding energy is the separate parts' energy less the pair's, so it's positive where they attract. At a fixed charge the parts share it in the cheapest way that their counted states allow, which may leave a hole (h⁺) or an electron (e⁻) to the crystal. At a given Fermi level each has its own stable charge, and electrons come and go at that level. A neutral defect is the lowest of its neutral state and its charged ones with their carriers given to the crystal, at the band's edge or self-trapped. Each charge has the lowest sites, shape and spin that were found for it, so a level may join states on unlike sites. Levels are thermodynamic. Stable charges, structures and unlabelled values are HSE06's. A level at or just beyond an edge is of a localised state, and may lie inside the real gap, above all where HSE06's is too narrow. Another functional's values are for the same charges, from its own valence band, and may lie outside its own gap. They're left out where no such state was obtained in it, or its lowest isn't counted. A state isn't counted if a carrier has over 30% of its weight spread on the far half of the atoms, so shallow, hydrogen-like levels are missing, and such a donor or acceptor shows as charged across the gap. Nor is one in which the host breaks down at an extreme charge, by joining its anions with more holes than the parts bring or by further atoms leaving their sites, though most that have a milder charge's shape do count, as do most pairs with v_O at +2. Such states weren't searched in full. A state's energy is its cell's less the perfect cell's, with its electrons exchanged at the valence band's top and no reservoir for its atoms. Its nearest atoms are in Å from its middle. An atom's moment is the spin in its share of the cell, which can be a neighbour's dangling bond's. A small v is a vacancy.", "notes_with_values_in_HSE06_unless_they_name_another_method": ["Some of these results are doubtful; see the notes after them."], "band_gap_eV": {"HSE06": 9.58, "PBE0": 10.33, "r2SCAN": 8.55}, "binding_energies": {"at_fixed_charge": [{"reaction": "B_Be(+1) + v_O(+2) → B_Be–v_O(+3)", "binding_eV": {"HSE06": -1.23, "PBE0": -1.23, "r2SCAN": -1.2, "r2SCAN_in_the_large_cell": -1.21}}, {"reaction": "B_Be(+1) + v_O(0) → B_Be–v_O(+1)", "binding_eV": {"HSE06": 0.12, "PBE0": 0.11, "r2SCAN": 0.22, "r2SCAN_in_the_large_cell": 0.22}}, {"reaction": "B_Be(-1) + v_O(0) → B_Be–v_O(-1)", "binding_eV": {"HSE06": 1.41, "PBE0": 1.41, "r2SCAN": 1.65, "r2SCAN_in_the_large_cell": 1.65}}, {"reaction": "B_Be(-3) + v_O(0) → B_Be–v_O(-3)", "binding_eV": {"HSE06": 2.28, "PBE0": 2.28, "r2SCAN": 2.34, "r2SCAN_in_the_large_cell": 2.34}}, {"reaction": "B_Be(-3) + v_O(-2) → B_Be–v_O(-5)", "binding_eV": {"HSE06": 0.57, "PBE0": 0.56}}], "by_fermi_level_in_HSE06": [{"fermi_level": "the valence band's top", "reaction": "B_Be(+1) + v_O(+2) → B_Be–v_O(+3)", "binding_eV": {"HSE06": -1.23}}, {"fermi_level": "mid-gap", "reaction": "B_Be(+1) + v_O(0) → B_Be–v_O(+1)", "binding_eV": {"HSE06": 0.12}}, {"fermi_level": "the conduction band's bottom", "reaction": "B_Be(-4) + v_O(-4) → B_Be–v_O(-5) + 3 e⁻", "binding_eV": {"HSE06": -1.79}}], "between_neutral_defects_in_HSE06": {"binding_eV": {"HSE06": 1.37}, "with_their_carriers_in_the_crystal": []}}, "stable_charges_in_HSE06": [3, 1, -1, -3, -5], "charge_transition_levels": [{"transition": "(+3/+1)", "above_valence_band_eV": {"HSE06": 3.38, "PBE0": 3.76, "r2SCAN": 2.51, "r2SCAN_in_the_large_cell": 2.52}, "below_conduction_band_in_HSE06_eV": 6.2}, {"transition": "(+1/-1)", "above_valence_band_eV": {"HSE06": 6.77, "PBE0": 7.16, "r2SCAN": 5.92, "r2SCAN_in_the_large_cell": 5.92}, "below_conduction_band_in_HSE06_eV": 2.81}, {"transition": "(-1/-3)", "above_valence_band_eV": {"HSE06": 7.96, "PBE0": 8.35, "r2SCAN": 7.29, "r2SCAN_in_the_large_cell": 7.29}, "below_conduction_band_in_HSE06_eV": 1.61}, {"transition": "(-3/-5)", "above_valence_band_eV": {"HSE06": 9.26, "PBE0": 9.66}, "below_conduction_band_in_HSE06_eV": 0.31}], "levels_of_metastable_charges_between": [{"transition": "(+3/+2)", "above_valence_band_eV": {"HSE06": 3.48, "r2SCAN": 2.52}, "below_conduction_band_in_HSE06_eV": 6.1}, {"transition": "(+2/+1)", "above_valence_band_eV": {"HSE06": 3.28, "r2SCAN": 2.51}, "below_conduction_band_in_HSE06_eV": 6.29}, {"transition": "(+1/0)", "above_valence_band_eV": {"HSE06": 6.84, "r2SCAN": 5.93}, "below_conduction_band_in_HSE06_eV": 2.73}, {"transition": "(0/-1)", "above_valence_band_eV": {"HSE06": 6.69, "r2SCAN": 5.91}, "below_conduction_band_in_HSE06_eV": 2.88}, {"transition": "(-1/-2)", "above_valence_band_eV": {"HSE06": 8.3, "r2SCAN": 7.62}, "below_conduction_band_in_HSE06_eV": 1.27}, {"transition": "(-2/-3)", "above_valence_band_eV": {"HSE06": 7.63, "r2SCAN": 6.95}, "below_conduction_band_in_HSE06_eV": 1.95}, {"transition": "(-4/-5)", "above_valence_band_eV": {"HSE06": 8.86}, "below_conduction_band_in_HSE06_eV": 0.71}], "parts_alone": {"B_Be": {"stable_charges_in_HSE06": [1, -1, -3, -4], "charge_transition_levels": [{"transition": "(+1/-1)", "above_valence_band_eV": {"HSE06": 7.41, "PBE0": 7.81, "r2SCAN": 6.63, "r2SCAN_in_the_large_cell": 6.63}, "below_conduction_band_in_HSE06_eV": 2.16}, {"transition": "(-1/-3)", "above_valence_band_eV": {"HSE06": 8.4, "PBE0": 8.79, "r2SCAN": 7.63, "r2SCAN_in_the_large_cell": 7.64}, "below_conduction_band_in_HSE06_eV": 1.18}, {"transition": "(-3/-4)", "above_valence_band_eV": {"HSE06": 8.71, "PBE0": 9.09, "r2SCAN": 7.85, "r2SCAN_in_the_large_cell": 7.91}, "below_conduction_band_in_HSE06_eV": 0.87}], "levels_of_metastable_charges_between": [{"transition": "(+1/0)", "above_valence_band_eV": {"HSE06": 8.1, "r2SCAN": 7.21}, "below_conduction_band_in_HSE06_eV": 1.48}, {"transition": "(0/-1)", "above_valence_band_eV": {"HSE06": 6.73, "r2SCAN": 6.06}, "below_conduction_band_in_HSE06_eV": 2.84}, {"transition": "(-1/-2)", "above_valence_band_eV": {"HSE06": 8.83, "PBE0": 9.22, "r2SCAN": 7.96, "r2SCAN_in_the_large_cell": 7.98}, "below_conduction_band_in_HSE06_eV": 0.75}, {"transition": "(-2/-3)", "above_valence_band_eV": {"HSE06": 7.97, "PBE0": 8.36, "r2SCAN": 7.3, "r2SCAN_in_the_large_cell": 7.31}, "below_conduction_band_in_HSE06_eV": 1.61}]}, "v_O": {"stable_charges_in_HSE06": [2, 1, 0, -2, -4], "charge_transition_levels": [{"transition": "(+2/+1)", "above_valence_band_eV": {"HSE06": 4.02, "PBE0": 4.4, "r2SCAN": 3.12, "r2SCAN_in_the_large_cell": 3.12}, "below_conduction_band_in_HSE06_eV": 5.55}, {"transition": "(+1/0)", "above_valence_band_eV": {"HSE06": 4.08, "PBE0": 4.46, "r2SCAN": 3.34, "r2SCAN_in_the_large_cell": 3.34}, "below_conduction_band_in_HSE06_eV": 5.49}, {"transition": "(0/-2)", "above_valence_band_eV": {"HSE06": 8.41, "PBE0": 8.8, "r2SCAN": 7.66, "r2SCAN_in_the_large_cell": 7.65}, "below_conduction_band_in_HSE06_eV": 1.17}, {"transition": "(-2/-4)", "above_valence_band_eV": {"HSE06": 8.83, "PBE0": 9.23, "r2SCAN": 8.07, "r2SCAN_in_the_large_cell": 8.05}, "below_conduction_band_in_HSE06_eV": 0.74}], "levels_of_metastable_charges_between": [{"transition": "(0/-1)", "above_valence_band_eV": {"HSE06": 8.57, "PBE0": 8.96, "r2SCAN": 7.71, "r2SCAN_in_the_large_cell": 7.71}, "below_conduction_band_in_HSE06_eV": 1.01}, {"transition": "(-1/-2)", "above_valence_band_eV": {"HSE06": 8.25, "PBE0": 8.63, "r2SCAN": 7.61, "r2SCAN_in_the_large_cell": 7.59}, "below_conduction_band_in_HSE06_eV": 1.33}, {"transition": "(-2/-3)", "above_valence_band_eV": {"HSE06": 8.93, "PBE0": 9.33, "r2SCAN": 8.11, "r2SCAN_in_the_large_cell": 8.19}, "below_conduction_band_in_HSE06_eV": 0.64}, {"transition": "(-3/-4)", "above_valence_band_eV": {"HSE06": 8.74, "PBE0": 9.13, "r2SCAN": 8.03, "r2SCAN_in_the_large_cell": 7.91}, "below_conduction_band_in_HSE06_eV": 0.84}]}}, "states": [{"method": "HSE06", "charge": 3, "stable_for_fermi_levels_eV": [0.0, 3.38], "net_spin_μB": 0, "structure": "One B lies 0.45 Å from a 4-fold site of Be, with 3 O at 1.39 Å. A 4-fold site of O is empty, 2.10 Å from the B.", "energy_eV": {"HSE06": 499.949}, "of_which_Kumagai_Oba_correction_eV": 1.965, "nearest_atoms": ["B -0.86 0.50 0.34", "O -0.49 1.68 -0.29", "O -1.70 -0.41 -0.29", "O -0.53 0.31 1.68", "Be 0.87 -2.46 0.32", "Be 2.56 0.48 0.33", "Be 0.87 -0.50 -2.64"], "next_state_found": {"method": "HSE06", "higher_by_eV": {"HSE06": 0.09}, "net_spin_μB": 0, "structure": "One B lies 0.50 Å from a 4-fold site of Be, with 3 O at 1.39 Å. A 4-fold site of O is empty, 2.15 Å from the B."}}, {"method": "HSE06", "charge": 2, "stable_for_fermi_levels_eV": null, "net_spin_μB": 1, "structure": "One B lies on a 4-fold site of Be, with 3 O at 1.46 Å. A 4-fold site of O is empty, 1.81 Å from the B. Its largest moments, in μB, are 0.41 on B, 0.12 on Be and 0.12 on Be.", "energy_eV": {"HSE06": 503.425}, "of_which_Kumagai_Oba_correction_eV": 0.858}, {"method": "HSE06", "charge": 1, "stable_for_fermi_levels_eV": [3.38, 6.77], "net_spin_μB": 0, "structure": "One B lies on a 4-fold site of Be, with 3 O at 1.52 Å. A 4-fold site of O is empty, 1.58 Å from the B.", "energy_eV": {"HSE06": 506.707}, "of_which_Kumagai_Oba_correction_eV": 0.194, "nearest_atoms": ["B 0.00 0.00 -0.79", "O -1.23 0.71 -1.34", "O 0.00 -1.42 -1.34", "O 1.23 0.71 -1.34", "Be 0.00 -1.60 1.31", "Be -1.39 0.80 1.31", "Be 1.39 0.80 1.31"]}, {"method": "HSE06", "charge": 0, "stable_for_fermi_levels_eV": null, "net_spin_μB": 1, "structure": "One B lies 0.64 Å from a 4-fold site of Be, with 2 O at 1.55 Å and 1 Be at 2.02 Å. A 4-fold site of O is empty, 1.28 Å from the B. Its largest moments, in μB, are 0.52 on B and 0.11 on Be.", "energy_eV": {"HSE06": 513.549}, "of_which_Kumagai_Oba_correction_eV": 0}, {"method": "HSE06", "charge": -1, "stable_for_fermi_levels_eV": [6.77, 7.96], "net_spin_μB": 0, "structure": "One B lies 0.78 Å from a 4-fold site of Be, with 2 O at 1.65 to 1.66 Å and 1 Be at 1.85 Å. A 4-fold site of O is empty, 1.16 Å from the B.", "energy_eV": {"HSE06": 520.242}, "of_which_Kumagai_Oba_correction_eV": 0.29, "nearest_atoms": ["B -0.28 0.42 0.28", "Be 0.16 -1.88 0.20", "Be 0.16 -0.43 -1.84", "O -1.01 1.78 -0.30", "O -0.97 0.34 1.80", "Be 1.56 0.58 0.40", "Be 0.34 2.54 0.28"], "next_state_found": {"method": "HSE06", "higher_by_eV": {"HSE06": 0.11}, "net_spin_μB": 0, "structure": "One B lies about midway between a 4-fold site of Be and a 4-fold site of O, both empty, with 2 O at 1.71 to 1.72 Å and 2 Be at 1.94 to 2.12 Å. Of the host's other atoms, these have drawn together: Be–Be from 2.68 to 2.23 Å and Be–Be from 2.68 to 2.22 Å. Of the host's other atoms, these have drawn apart: Be–O from 1.65 to 2.57 Å."}}, {"method": "HSE06", "charge": -2, "stable_for_fermi_levels_eV": null, "net_spin_μB": 1, "structure": "One B lies between the sites, with 2 O at 1.46 Å and 2 Be at 1.88 Å. A 4-fold site of O is empty, 1.80 Å from the B. A 4-fold site of Be is empty, 1.10 Å from the B. The two empty sites are 2.72 Å apart. Of the host's other atoms, these have drawn together: Be–Be from 2.68 to 2.17 Å, Be–Be from 2.68 to 2.17 Å and Be–Be from 2.69 to 1.94 Å. Of the host's other atoms, these have drawn apart: Be–O from 1.65 to 2.29 Å and Be–O from 1.65 to 2.28 Å. Its largest moments, in μB, are 0.31 on B, 0.16 on Be, 0.11 on Be and 0.11 on Be.", "energy_eV": {"HSE06": 528.545}, "of_which_Kumagai_Oba_correction_eV": 1.037}, {"method": "HSE06", "charge": -3, "stable_for_fermi_levels_eV": [7.96, 9.26], "net_spin_μB": 0, "structure": "One B lies between the sites, with 2 O at 1.47 to 1.50 Å and 3 Be at 1.73 to 2.13 Å. A 4-fold site of Be is empty, 1.16 Å from the B. Of the host's other atoms, these have drawn together: Be–Be from 2.69 to 2.14 Å, Be–Be from 2.68 to 2.21 Å, Be–Be from 2.68 to 2.06 Å, Be–Be from 2.69 to 2.08 Å and Be–Be from 2.69 to 1.90 Å, and 1 more pairs. Of the host's other atoms, these have drawn apart: Be–O from 1.65 to 2.21 Å, Be–O from 1.64 to 2.55 Å, Be–O from 1.64 to 2.24 Å and Be–O from 1.65 to 2.39 Å.", "energy_eV": {"HSE06": 536.17}, "of_which_Kumagai_Oba_correction_eV": 2.22, "nearest_atoms": ["B -0.21 0.15 -0.52", "O 0.16 1.35 0.25", "O -1.09 -0.87 0.14", "Be 0.31 0.75 -2.06", "Be -0.90 -0.71 -2.06", "O 0.23 -0.17 2.43", "O 1.85 -1.11 0.06", "Be -1.81 1.10 -1.56", "Be 1.53 -0.90 -1.45"]}, {"method": "HSE06", "charge": -4, "stable_for_fermi_levels_eV": null, "net_spin_μB": 1, "structure": "One B lies between the sites, with 1 O at 1.44 Å and 4 Be at 1.71 to 2.07 Å. A 4-fold site of Be is empty, 1.38 Å from the B. Of the host's other atoms, these have drawn together: Be–Be from 2.69 to 2.14 Å, Be–Be from 2.68 to 2.20 Å, Be–Be from 2.68 to 2.20 Å, Be–O from 2.72 to 1.59 Å and Be–Be from 2.68 to 2.13 Å, and 4 more pairs. Of the host's other atoms, these have drawn apart: Be–O from 1.65 to 2.54 Å, Be–O from 1.65 to 2.58 Å, Be–O from 1.64 to 2.65 Å and Be–O from 1.65 to 2.56 Å. Its largest moments, in μB, are 0.39 on B, 0.17 on Be and 0.12 on Be.", "energy_eV": {"HSE06": 545.832}, "of_which_Kumagai_Oba_correction_eV": 3.86}, {"method": "HSE06", "charge": -5, "stable_for_fermi_levels_eV": [9.26, 9.58], "net_spin_μB": 0, "structure": "One B lies between the sites, with 1 O at 1.53 Å and 5 Be at 1.72 to 2.13 Å. A 4-fold site of Be is empty, 1.50 Å from the B. Of the host's other atoms, these have drawn together: Be–Be from 2.69 to 2.13 Å, Be–Be from 2.69 to 2.11 Å, Be–Be from 2.69 to 2.11 Å, Be–Be from 2.68 to 2.19 Å and Be–Be from 2.68 to 2.18 Å, and 6 more pairs. Of the host's other atoms, these have drawn apart: Be–O from 1.64 to 2.69 Å, Be–O from 1.65 to 2.56 Å, Be–O from 1.65 to 2.56 Å, Be–O from 1.64 to 2.67 Å and Be–O from 1.65 to 2.69 Å.", "energy_eV": {"HSE06": 554.694}, "of_which_Kumagai_Oba_correction_eV": 5.925, "nearest_atoms": ["B 0.01 0.31 -0.68", "O -0.03 1.20 0.56", "Be -0.04 1.23 -2.13", "Be -0.84 -0.74 -1.78", "O -1.58 -1.25 0.62", "Be 1.15 -1.10 -1.19", "O -0.01 -0.36 2.62", "O 1.65 -1.32 0.27", "Be 1.87 0.89 -1.32", "Be -1.30 -1.09 2.17", "Be -1.94 0.88 -1.31"]}, {"method": "HSE06", "charge": -6, "stable_for_fermi_levels_eV": null, "net_spin_μB": 1, "structure": "One B lies between the sites, with 1 O at 1.53 Å and 5 Be at 1.69 to 2.11 Å. A 4-fold site of Be is empty, 1.53 Å from the B. Of the host's other atoms, these have drawn together: Be–Be from 2.69 to 2.10 Å, Be–Be from 2.69 to 2.11 Å, Be–Be from 2.69 to 1.94 Å, Be–Be from 2.68 to 2.19 Å and Be–Be from 2.68 to 2.19 Å, and 6 more pairs. Of the host's other atoms, these have drawn apart: Be–O from 1.64 to 2.68 Å, Be–O from 1.65 to 2.55 Å, Be–O from 1.65 to 2.29 Å, O–Be from 1.64 to 2.35 Å and Be–O from 1.65 to 2.58 Å, and 2 more pairs. Its largest moments, in μB, are 0.19 on Be, 0.15 on Be, 0.13 on Be and 0.10 on B.", "energy_eV": {"HSE06": 565.352}, "of_which_Kumagai_Oba_correction_eV": 8.27}], "search": {"charges_tried": [-7, -6, -5, -4, -3, -2, -1, 0, 1, 2, 3], "r2SCAN_relaxations_in_the_small_cell": 483, "r2SCAN_relaxations_in_the_main_cell": 80, "HSE06_relaxations": 30}, "host_crystal": {"lattice": "relaxed in r²SCAN", "primitive_cell_Å": ["2.6903 0.0000 0.0000", "-1.3452 2.3299 0.0000", "0.0000 0.0000 4.3696"], "atoms_Å": ["Be 0.0000 1.5532 0.0005", "Be 1.3452 0.7766 2.1854", "O 0.0000 1.5532 1.6512", "O 1.3452 0.7766 3.8360"], "static_permittivity_in_r2SCAN_xx_yy_zz": [6.7, 6.7, 7.5], "supercells": {"small": {"atoms": 104, "nearest_image_Å": 9.7}, "main": {"atoms": 224, "nearest_image_Å": 12.5, "matrix": [[-3, -5, 1], [-5, -3, -1], [4, 1, -2]], "k_point": [0.105, -0.188, -0.333]}, "large": {"atoms": 456, "nearest_image_Å": 16}}}, "notes_on_the_results": {"notes_with_values_in_HSE06_unless_they_name_another_method": ["B_Be–v_O(-3) is metastable: in r²SCAN the same atoms are 3.07 eV lower as another defect, which isn't counted and wasn't itself searched. There: One B lies on a 4-fold site of O, with 4 Be at 1.76 to 1.85 Å. A 4-fold site of Be is empty, 1.50 Å from the B. Of the host's other atoms, these have drawn together: Be–Be from 2.68 to 2.15 Å and Be–Be from 2.68 to 2.16 Å. Of the host's other atoms, these have drawn apart: Be–O from 1.65 to 2.64 Å.", "B_Be–v_O(-5) is metastable: in r²SCAN the same atoms are 5.09 eV lower as another defect, which isn't counted and wasn't itself searched. There: One Be lies between the sites, with 2 O at 1.50 to 1.71 Å, 1 B at 1.82 Å and 1 Be at 2.05 Å. One Be lies between the sites, with 2 O at 1.50 to 1.71 Å, 1 B at 1.82 Å and 1 Be at 2.05 Å. One B lies on a 4-fold site of O, with 6 Be at 1.75 to 1.82 Å. A 4-fold site of Be is empty, 4.27 Å from the Be, 1.23 Å from the Be and 3.04 Å from the B. A 4-fold site of Be is empty, 1.63 Å from the Be, 1.63 Å from the Be and 1.41 Å from the B. A 4-fold site of Be is empty, 1.23 Å from the Be, 4.27 Å from the Be and 3.04 Å from the B. Of the host's other atoms, these have drawn together: Be–Be from 2.68 to 2.15 Å, Be–Be from 2.68 to 2.15 Å and O–Be from 2.72 to 1.66 Å. Of the host's other atoms, these have drawn apart: Be–O from 1.65 to 2.65 Å and Be–O from 1.65 to 2.41 Å.", "B_Be–v_O(-5) was, in r²SCAN, 3.22 eV lower with its parts further apart, which isn't counted.", "B_Be–v_O(-5) has more electrons than such parts usually hold, near the conduction band, so some may be the host's own.", "B_Be–v_O(-5) has a charge correction of 5.9 eV, so its energy is less sure.", "B_Be–v_O(-5) fits a point charge poorly, so its correction may be off by 0.3 eV, by a rough estimate.", "In HSE06, for Fermi levels from 6.62 to 9.37 eV, the atoms of B_Be–v_O are lowest at the charge -2, by up to 1.63 eV, with an atom on or near another's site. That is taken as another defect and isn't counted, so the charges that are given as stable there are only metastable. There: One B lies on a 4-fold site of O, with 4 Be at 1.81 to 1.97 Å. A 4-fold site of Be is empty, 1.38 Å from the B. Of the host's other atoms, these have drawn together: Be–Be from 2.68 to 2.21 Å and Be–Be from 2.68 to 2.21 Å. Of the host's other atoms, these have drawn apart: Be–O from 1.65 to 2.54 Å. Its largest moments, in μB, are 0.53 on B, 0.14 on Be and 0.14 on Be.", "In r²SCAN, at some Fermi levels, the atoms of B_Be–v_O are lower as another defect of charge -3, which isn't counted. There: One B lies on a 4-fold site of O, with 4 Be at 1.76 to 1.85 Å. A 4-fold site of Be is empty, 1.50 Å from the B. Of the host's other atoms, these have drawn together: Be–Be from 2.68 to 2.15 Å and Be–Be from 2.68 to 2.16 Å. Of the host's other atoms, these have drawn apart: Be–O from 1.65 to 2.64 Å.", "B_Be(-4) is metastable: in r²SCAN the same atoms are 0.16 eV lower as another defect, which isn't counted and wasn't itself searched. There: One O lies between the sites, with 1 B at 1.43 Å and 3 Be at 1.53 to 1.72 Å. One B lies on a 4-fold site of O, with 1 O at 1.43 Å and 4 Be at 1.75 to 1.90 Å. A 4-fold site of Be is empty, 1.18 Å from the O and 1.52 Å from the B. Those two atoms are 1.43 Å apart. Of the host's other atoms, these have drawn together: Be–Be from 2.68 to 2.15 Å, O–Be from 2.72 to 1.63 Å and Be–Be from 2.68 to 2.20 Å. Of the host's other atoms, these have drawn apart: O–Be from 1.64 to 2.23 Å, Be–O from 1.65 to 2.36 Å and Be–O from 1.65 to 2.67 Å. Its largest moments, in μB, are 0.43 on B, 0.16 on Be and 0.11 on O.", "B_Be(-4) has a charge correction of 3.5 eV, so its energy is less sure.", "B_Be(-4) fits a point charge poorly, so its correction may be off by 0.2 eV, by a rough estimate.", "B_Be(-5) has a state in which atoms of the host have left their sites to take the further electrons, which isn't counted. It would lie under the more positive charges for a Fermi level above 8.62 eV.", "v_O(-4) has more electrons than such parts usually hold, near the conduction band, so some may be the host's own.", "v_O(-4) has no site that counts as empty, since an atom has moved to within 1 Å of the vacancy's.", "v_O(-4) has a charge correction of 3.8 eV, so its energy is less sure.", "v_O(-4) fits a point charge poorly, so its correction may be off by 0.2 eV, by a rough estimate.", "v_O(-4) has a state in which atoms of the host have left their sites to take the further electrons, which isn't counted. It would lie under the more positive charges for a Fermi level above 8.77 eV. The state that is given lies 0.13 eV above it."]}, "run_times": ["search of many r²SCAN relaxations, four at a time, in the small cell, 16 runs (103 to 104 atoms): 268 to 1,514 s each on 16 vCPUs (AMD EPYC, Intel Xeon).", "r²SCAN relaxation, in the main cell, 85 runs: 31 to 284 s each on 8 vCPUs (AMD EPYC, Intel Xeon).", "HSE06 band edges, in the primitive cell (4 atoms): 8 s on 32 vCPUs (AMD EPYC).", "r²SCAN band edges, in the primitive cell, 2 runs (4 atoms): 6 to 8 s each on 32 vCPUs (AMD EPYC).", "HSE06 relaxation, in the main cell, 31 runs: 5 to 16 s each on one H100.", "r²SCAN relaxation, in the large cell, 6 runs: 4 to 8 s each on one H100.", "PBE0 relaxation, in the main cell, 6 runs: 5 to 6 s each on one H100.", "PBE0 band edges, in the primitive cell (4 atoms): 6 s on 32 vCPUs (AMD EPYC)."]}